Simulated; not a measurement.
{"step": "Rh(CH2CHCHCH2)(Cp)* → Rh(cyclo[CCHCHCHCH])(CH2CHCHCH2)* + H*", "covered_by": "O*, 14 in the cell, or 7.9 a nm²", "abbreviations": {"Cp": "cyclopentadienyl, C5H5"}, "face": "Rh(211)", "about": "Part of a network of reactions for the thermal atomic layer deposition of Rh on itself. The slab was cut from the crystal at rev-vdW-DF2's lattice (a = 3.811 Å), and is 8.4 Å thick, with its lowest 50% of atoms held. It has (111) terraces three atoms wide, between (100) steps. In rev-vdW-DF2's tests of this slab with Cl, CO and an adatom, a finer k-mesh than the energies' moved an energy of adsorption by up to 0.02 eV (1.3%), a wider cell (where the site was the same) by 0.006 eV (0.4%), and more held layers by 0.03 eV (1.7%), where the percentages are of those energies' mean size. The clean slab has no moment in rev-vdW-DF2, but r²SCAN+rVV10 has a magnetic state that is 2 meV an atom lower, which isn't used.", "method": "Plane-wave PAW DFT in our DFT code. rev-vdW-DF2 made the structures and vibrations, from starts that learned potentials proposed, and r²SCAN+rVV10, optB88-vdW and RPBE are single points on those structures. optB88-vdW is close kin to rev-vdW-DF2, so their agreement shows little. RPBE has no dispersion, so it binds large fragments too weakly, to the slab and to each other. A star marks what is adsorbed. Energies are electronic, with no zero-point energy unless they say so. PET-MAD ran with D3 dispersion. The slab is Rh120, with its lowest 60 atoms held, in a cell of 1.78 nm² by 25 Å, with a dipole correction. Its k-mesh is 2×2 shifted for structures and 2×2 shifted for energies, which are extrapolated from a Gaussian smearing of 0.2 eV. Each energy had a search for lower electronic states. rev-vdW-DF2's also tested for a magnet, and the other methods have spin only where it found one. In a bond or a structure the slab's atoms are marked (s) and the layer's (l), and z is from the slab's highest atom under the layer alone. Atoms count as bonded within 1.22 times the sum of their covalent radii plus 0.1 Å, and hollows of different stacking aren't told apart. Wavenumbers are with the slab held still, so by the reduced mass the stretch of a bond to one of its atoms is too low, by up to about half where that atom is much the lighter. The layer is held still too, so the stretch of a heavy atom's bond to one of its light atoms can be several times too low. The layer's copies are spectators, and whatever the equation names is added to them. Every structure has that same count, which stay whole on the slab but are arranged anew, and its energy is taken against the layer alone, as its own search arranged it, which needn't be the lowest way. What is added can squeeze the spectators into the rest of a small cell, which can cost more than on a wide face at this coverage. Only a metal atom that is added, bare or in a complex, may bond to spectators, and not if one of its ligands is their like. Any other bond to one counts as another species, and so as another step. Whether such a layer would form, or last at a process's temperature, isn't tested here. Each reactant and product is at its lowest found, in a cell of its own with the whole layer. But Rh(CH2CHCHCH2)(Cp)* was sought by landing the free molecule, so a lower form may lie behind a barrier. A path may pass through such a form, and the values still count from the given one.", "the_layer_alone_in_rev-vdW-DF2": {"copies_by_their_bonds": {"O to 3 Rh": 13, "O to 2 Rh": 1}}, "search": "The learned potential PET-MAD began 18 scans and 40 guesses with the bonds half made, tried tops in 64 further arrangements of the spectators, and refined the lowest. DFT tried 1 of its lowest paths, and a lower one may exist. Moves between sites, of the spectators too, are taken to be faster than the step.", "known_errors": ["Against 15 barriers of small molecules on Ru, Rh, Ir and NiAl, derived from measurements (three are those of functionals that match molecular beams, one of them RPBE), the mean absolute error was 0.41 eV (46% of the mean size) in rev-vdW-DF2, 0.50 (55%) in r²SCAN+rVV10, 0.35 (39%) in optB88-vdW and 0.16 (18%) in RPBE. On average rev-vdW-DF2 put the 7 from the gas 0.56 eV (77%) too low, the 5 splittings on the surface 0.29 eV (31%) too low and the 3 recombinations 0.28 eV (22%) too high. In rev-vdW-DF2, 29 differences between them of over 0.2 eV (0.87 on average) were 58% off, and 86% had the right sign. So rev-vdW-DF2 missed our pass mark (0.2 eV and 25%, with differences under 50% off and 85% right in sign). RPBE met it. Trends between faces are barely tested. No measured case had a halogen, a precursor or a large ligand, or was on Mo or a silicide.", "In all 26 whole reactions that were checked against tabulated enthalpies (of metal halides, carbonyls and RuO₄), all four methods put the way from the gaseous precursor to the film too far uphill, by a mean 1.6 to 1.9 eV a molecule (47% to 57% of the mean size). Their spread doesn't show this error, and how it's shared among the steps is unknown.", "That check is of clean faces. Among spectators only two values were checked, water's binding among O on Ru and CO's barrier to burning among O on Rh (with 0.44 of a layer, against the measured 0.5), and the mean absolute error was 0.18 eV (20% of the mean size) in rev-vdW-DF2, 0.33 (37%) in r²SCAN+rVV10, 0.18 (21%) in optB88-vdW and 0.27 (30%) in RPBE. These are too few for a pass.", "A lower arrangement may exist. A fragment that is no step's reactant has seldom had such a start.", "Of 161 random states and tops on covered faces, a search twice as long from another seed found one lower by over 0.1 eV for 29 (18%), by 1.12 eV at most, and only a higher one for 25. It found one for 1 of the 2 that had none.", "In 14 random cases with no spin in the narrower cells, VASP's r²SCAN+rVV10 gave the saddles' heights over their two ends within 0.008 eV of this program's on average (1.0% of their mean size), and 0.04 eV at worst."], "outcome": "The top is a saddle that was converged on DFT's forces, with a negative curvature along its mode. DFT relaxations from its two sides gave the structures before and after it. Those could stop at 0.05 eV/Å, so either may be a shelf and no true minimum.", "top_above_the_reactants_eV": {"covered": {"rev-vdW-DF2": 0.99, "r²SCAN+rVV10": 0.75, "optB88-vdW": 0.93, "RPBE": 0.97, "range": "0.24 eV, 26% of their mean size (0.24 eV without RPBE)"}, "clean": {"rev-vdW-DF2": 0.51, "r²SCAN+rVV10": 0.5, "optB88-vdW": 0.61, "RPBE": 0.59}}, "top_above_the_free_molecule_eV": {"covered": {"rev-vdW-DF2": -0.95, "r²SCAN+rVV10": -1.57, "optB88-vdW": -1.11, "RPBE": 1.72, "range": "3.29 eV, 246% of their mean size (0.62 eV without RPBE)", "signs": "differ, but only by RPBE's"}, "clean": {"rev-vdW-DF2": -3.33, "r²SCAN+rVV10": -3.88, "optB88-vdW": -3.18, "RPBE": -0.66}}, "rise_of_the_top_from_the_clean_face_eV": {"rev-vdW-DF2": 2.39, "r²SCAN+rVV10": 2.3, "optB88-vdW": 2.07, "RPBE": 2.39, "range": "0.32 eV, 14% of their mean size (0.32 eV without RPBE)", "signs": "agree"}, "entrance": "PET-MAD pressed the molecule through the layer onto the slab and lifted it off in several ways, and DFT relaxed only the highest point of the lowest one or two, with the height of its centre held and springs that keep its bonds from stretching far, which can raise it. A point whose layer then moved by over 0.8 Å is passed over, so the easiest way in may be lower. It lay 2.5 Å from the slab, and at -0.94 eV against the free molecule in rev-vdW-DF2. So no clear barrier over the gas was seen, but the potential may hide one further in. In rev-vdW-DF2 it takes 0.7 eV/Å to hold it there, so it's on a steep slope, and the top lies elsewhere. The layer moved by up to 0.4 Å in that relaxation, so a point further in may lie higher.", "rates": {"about": "By transition-state theory, at kT/h over the highest in free energy of the top and the two sides, with no tunnelling, diffusion or count of equivalent paths. Where two fragments meet, a constant is per site, and is to be multiplied by both coverages. The adsorbate's atoms vibrate harmonically on a rigid slab, with imaginary modes and those under 50 cm⁻¹ raised to that, which understates the entropy of what is loosely bound. They leave out the layer's own vibrations and the entropy of its arrangements. The products apart have no energy here, so no rise to them is counted.", "°C": [200, 300, 400], "forward": {"rev-vdW-DF2_zero_point_change_to_the_top_eV": -0.18, "rev-vdW-DF2_prefactor_over_the_top_at_300_°C_per_s": "1.1e+13", "log10_rate_constant_per_s": {"rev-vdW-DF2": [4.3, 5.9, 7.0], "r²SCAN+rVV10": [6.8, 8.0, 8.8], "optB88-vdW": [5.0, 6.5, 7.5], "RPBE": [4.5, 6.1, 7.2], "range": [2.5, 2.1, 1.8], "range_without_RPBE": [2.5, 2.1, 1.8]}}, "from_the_gas": {"about": "Of an ideal gas that is trapped at every collision, and then either leaves or takes this step, on 15 sites a nm². It assumes a free way to where the path begins, which may be a ready hole in the layer, so the real chance may be orders of magnitude lower.", "collisions_per_site_and_s_at_10_Pa": [5400.0, 4900.0, 4500.0], "log10_chance_per_collision_if_the_way_in_is_free": {"rev-vdW-DF2": [0.0, 0.0, 0.0], "r²SCAN+rVV10": [0.0, 0.0, 0.0], "optB88-vdW": [0.0, 0.0, 0.0], "RPBE": [-22.8, -19.7, -17.5], "range": [22.8, 19.7, 17.5], "range_without_RPBE": [0.0, 0.0, 0.0]}}}, "in_rev-vdW-DF2": {"apart": {"Rh(CH2CHCHCH2)(Cp)*": "Rh to 5 Rh; C to 1 Rh (×5)"}, "along_the_path": {"before": {"eV_against_the_top_on_the_structures_mesh": -0.23, "parting_C14–H15_Å": 1.16, "bonded": "Rh to 3 Rh; C to 1 Rh (×4); H to 1 Rh"}, "top": {"eV_against_the_top_on_the_structures_mesh": 0.0, "parting_C14–H15_Å": 1.65, "bonded": "Rh to 3 Rh; C to 1 Rh (×4); H to 2 Rh"}, "after": {"eV_against_the_top_on_the_structures_mesh": -0.02, "parting_C14–H15_Å": 1.95, "bonded": "Rh to 3 Rh; C to 1 Rh (×4); H to 2 Rh"}}, "at_the_top": {"bonds_to_the_slab_Å": {"Rh1–Rh(s)": [2.54, 2.71, 2.78], "C2–Rh(s)": [2.15], "C5–Rh(s)": [2.27], "C7–Rh(s)": [2.11], "C14–Rh(s)": [2.04], "H15–Rh(s)": [1.72, 1.91]}, "own_bonds_Å": {"C2–C5": 1.42, "C5–C7": 1.46, "Rh1–C9": 2.2, "C7–C9": 1.46, "Rh1–C12": 2.23, "Rh1–C14": 2.42, "C12–C14": 1.45, "Rh1–C16": 2.28, "C14–C16": 1.45, "Rh1–C18": 2.21, "C16–C18": 1.43, "Rh1–C20": 2.18, "C12–C20": 1.43, "C18–C20": 1.43}, "bader_charge_e": 0.24, "bader_charges_e": {"Rh1": 0.34, "C2": -0.1, "C5": -0.08, "C7": -0.08, "C9": -0.1, "C12": -0.08, "C14": -0.17, "C16": -0.07, "C18": -0.07, "C20": -0.07}, "work_function_eV": {"the_layer_alone": 5.82, "with_it": 4.86}, "wavenumbers_cm-1": "530i 74 88 98 103 129 131 167 225 236 252 280 321 330 365 386 428 520 526 534 541 553 712 737 788 797 818 824 864 871 873 895 913 921 987 990 1014 1035 1039 1089 1095 1143 1162 1169 1229 1265 1322 1354 1362 1380 1385 1413 1464 2983 3007 3017 3038 3062 3106 3127 3133 3146 3156", "to_the_nearest_spectators_Å": ["H17–O(l) 2.24", "H8–O(l) 2.28", "H6–O(l) 2.34"], "structure_Å": "Rh1 0.00 0.00 1.46; C2 2.43 -3.49 1.94; H3 2.83 -4.42 2.35; H4 1.37 -3.31 2.12; C5 3.32 -2.41 1.71; H6 4.39 -2.62 1.70; C7 2.97 -1.00 1.70; H8 3.81 -0.32 1.53; C9 1.88 -0.45 2.51; H10 2.11 0.54 2.91; H11 1.51 -1.15 3.27; C12 -1.50 1.47 2.20; H13 -1.50 2.51 1.90; C14 -2.37 0.44 1.66; H15 -2.41 0.30 0.02; C16 -1.97 -0.79 2.31; H17 -2.34 -1.78 2.09; C18 -1.04 -0.48 3.35; H19 -0.64 -1.19 4.07; C20 -0.74 0.92 3.29; H21 -0.08 1.48 3.95; Rh(s) -0.26 -0.04 -1.07; Rh(s) 1.49 1.65 -0.10; Rh(s) 2.02 -0.94 -0.19; Rh(s) 2.81 -3.56 -0.18; Rh(s) -3.96 0.90 0.47; Rh(s) -2.65 0.80 -1.81; O(l) -2.65 -2.78 0.10; O(l) 4.35 1.03 -0.22; O(l) 5.98 -2.71 -0.02"}}, "notes": ["In RPBE the reactant lies above the free molecule at this structure, so barriers and rates from that state mean little there."], "notes_on_the_results": {"doubts": ["The top, with the layer, moves an atom of the slab by about 1.35 Å, so it doesn't simply lie on the face as that was cut."]}, "run_times": ["a search for a fragment's layers with the learned potential PET-MAD (160 atoms): 5,590 s on 16 vCPUs (Intel Xeon).", "anneals by molecular dynamics, and relaxations with a learned potential, and not DFT (134 atoms): 45 s on one shared H100.", "relaxations with a learned potential, and not DFT (134 atoms): 1 s on one shared H100.", "rev-vdW-DF2 relaxation of a slab in our DFT code, 5 runs (134 atoms): 206 to 1,100 s each on 16 vCPUs (AMD EPYC, Intel Xeon).", "rev-vdW-DF2 single point on a slab in our DFT code, with a search for lower electronic states, 4 runs (134 to 155 atoms): 62 to 1,194 s each on 16 vCPUs (AMD EPYC, Intel Xeon).", "a search for a fragment's poses with the learned potential PET-MAD (141 atoms): 1,648 s on 16 vCPUs (AMD EPYC).", "a search for a step's saddles with the learned potential PET-MAD, 2 runs (141 to 155 atoms): 1,261 to 2,630 s each on 16 vCPUs (AMD EPYC, Intel Xeon).", "a search for a fragment's poses among spectators with the learned potential PET-MAD (155 atoms): 2,344 s on 16 vCPUs (AMD EPYC).", "rev-vdW-DF2 search for a saddle and its ends in our DFT code, with the learned potential PET-MAD choosing the steps (155 atoms): 946 s on 16 vCPUs (AMD EPYC).", "r²SCAN+rVV10 single point on a slab in our DFT code, with a search for lower electronic states, 2 runs (134 to 155 atoms): 440 to 736 s each on 16 vCPUs (AMD EPYC, Intel Xeon).", "optB88-vdW single point on a slab in our DFT code, with a search for lower electronic states, 2 runs (134 to 155 atoms): 95 to 149 s each on 16 vCPUs (AMD EPYC).", "RPBE single point on a slab in our DFT code, with a search for lower electronic states, 2 runs (134 to 155 atoms): 96 to 213 s each on 16 vCPUs (AMD EPYC, Intel Xeon).", "rev-vdW-DF2 force constants of an adsorbate by finite differences in our DFT code, 4 runs (155 atoms): 1,601 to 2,332 s each on 16 vCPUs (AMD EPYC)."]}